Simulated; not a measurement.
{"film": "amorphous In–Zn oxide (In:Zn = 1:1)", "defect": "one added H", "method": "Plane-wave PAW DFT in VASP 6.6.1, with the potentials In_d, Ga_d_GW, Zn, O and H, at 450 eV, in a periodic amorphous cell of about 72 metal atoms, made self-consistent at the one k-point (¼, ¼, ¼). Each run begins with a rough one in PBEsol, which in a charged cell gives a BRMIX warning, as it starts from neutral atoms. Every run is a single point at a structure that r²SCAN relaxed in our DFT code, in a cell that a learned potential had quenched. A defect's structure is a minimum from a search about one site. It needn't be the lowest there, nor its charge the stable one. The cell has one defect for about 100 O, and a uniform background cancels any charge. Its O are matched to the perfect film's by the least movement, which also names any vacant site, and a distance from the defect is from the nearest of that site and its H. r²SCAN and LAK are meta-GGAs, and HSE06 is a screened hybrid. A quadrupole coupling, as NMR sees it, is C_Q = eQV_zz/h, where V_zz is the largest principal value in size of the electric field gradient at the nucleus, with the atoms at rest and no spin. η is that tensor's asymmetry, from 0 to 1, and near 1 the sign of C_Q means little. Q is 2.85783 for ²H, −25.58 for ¹⁷O, 772 for ¹¹⁵In, 107 for ⁷¹Ga and 122 for ⁶⁷Zn, in mb (Pyykkö, Mol. Phys. 116, 1328, 2018), the last good to 8%. The cores are frozen, so their polarisation is left out. The atoms described are any H, any hydroxyl's O, the nearest metal to any H on metal and, where electrons are trapped, the nearby metal or pair of metals whose spheres gain most s electrons in r²SCAN. Beside an H, those must also match the metals that hold the electrons in our DFT code. If that leaves no O or no metal, the most changed one is added, which is that within 4 Å whose 1s level the defect moves most, up or down. In, Ga and Zn count as bonded to O within 2.65, 2.35 and 2.5 Å, and to H within 2.45, 2.2 and 2.25, and H to O within 1.3.", "film's_making": "The film is modelled by 7 cubic, periodic and stoichiometric cells of 162 atoms, with no surface and no hydrogen of their own. A learned potential cooled each from a melt, at 10 K/ps from 1,900 to 700 K, at no pressure. 5 more of this film's cells were dropped for beginning to crystallise. r²SCAN relaxed the cells to zero pressure, though a cube keeps a shear stress of about 1 GPa, and aged them: it put a vacancy (neutral, and +2) or a proton at each O, or a hydride beside each metal atom, relaxed, undid that and relaxed again, and kept any form that was over 0.04 eV lower with no O–O or metal–metal bond. A wider search can still find lower ones. A sputtered or ALD film isn't made so, and its structure may differ.", "known_errors": "Against PySCF's r²SCAN with all electrons in 11 small molecules, the gradients at In, Ga and Zn were on average 10 to 12% too small with the usual potentials, and 2 to 4% with semicore ones, which free the next s and p shells. With either they were about 4% too small at O, and 3% too large at H. In four cells of amorphous InGaZnO₄, semicore potentials raised In's by 10%, Ga's by 9% and Zn's by 4%. No value here is corrected for that. In five defects' cells with the usual potentials, a cutoff of 600 eV or four k-points moved an element's in r²SCAN by under 1% on average. No larger cell was tried, and no second code has repeated a film.", "lab_check": "Against seven measured couplings of Zn, Ga and O in crystalline oxides and hydroxides, r²SCAN's median miss was 20%, which misses our bar of 15%, LAK's 20% and HSE06's 18%. r²SCAN's were 20 to 26% too small at three Ga, 43% at the one Zn, and up to 17% too large at three O. With semicore potentials, which we tried afterwards, its median miss was 18%. We found none at In or H, or in a film.", "series": "Quadrupole couplings: added H atoms in amorphous In–Zn oxide (In:Zn = 1:1)", "cell": {"name": "cell 5, site 105", "atoms_with_no_defect": "In36 Zn36 O90", "side_Å": 12.79, "film's_density_g/cm³": 6.32}, "charge": "+1", "hydrogen_is": "a hydroxyl", "atoms_within_4_Å_of_the_defect_or_described_below,_by_their_numbers_in_this_cell,_xyz_in_Å": "H 162: 0.00 0.00 0.00; O 105: -0.65 0.68 0.34; O 129: 1.11 -1.23 -0.32; Zn 69: -2.29 0.53 -0.76; Zn 48: 2.52 -0.03 0.12; In 20: -1.14 -0.06 2.30; Zn 54: -0.03 2.73 0.87; Zn 45: 1.18 -2.31 1.26; O 158: 0.15 -1.59 2.65; O 108: -2.65 -1.26 -1.29; O 92: 0.11 1.91 2.68; O 116: 2.82 1.39 1.38; In 9: 1.49 -2.11 -2.28; O 147: -2.43 2.22 -1.56; O 142: 3.15 1.21 -1.40; O 79: -2.70 -1.69 2.10; Zn 62: -1.81 -2.92 -1.78; O 119: 1.33 3.65 -0.31; Zn 61: -1.05 2.54 -2.86", "nuclei": [{"nucleus": "²H of atom 162", "is": "a hydroxyl's H", "neighbours_(and_how_many_O_each_metal_has)": "nearest O at 1.004 and 1.69 Å; its O has Zn at 1.98 Å (4 O), In at 2.15 Å (5 O), Zn at 2.20 Å (4 O)", "C_Q_MHz": {"r²SCAN": 0.186, "LAK": 0.185, "HSE06": 0.186}, "η": {"r²SCAN": 0.01, "LAK": 0.01, "HSE06": 0.01}}, {"nucleus": "¹⁷O of atom 105", "is": "a hydroxyl's O", "neighbours_(and_how_many_O_each_metal_has)": "Zn at 1.98 Å (4 O), In at 2.15 Å (5 O), Zn at 2.20 Å (4 O); H at 1.004 Å", "from_the_defect_Å": 1.0, "in_the_perfect_film": "Zn at 1.87 Å (4 O), Zn at 1.95 Å (4 O), In at 2.03 Å (5 O)", "moved_from_there_Å": 0.34, "in_the_perfect_film_in_r²SCAN": {"C_Q_MHz": 4.52, "η": 0.82}, "C_Q_MHz": {"r²SCAN": -4.15, "LAK": -4.39, "HSE06": -4.22}, "η": {"r²SCAN": 0.49, "LAK": 0.49, "HSE06": 0.5}}, {"nucleus": "⁶⁷Zn of atom 45", "is": "the most changed metal within 4 Å", "neighbours": "O at 1.88, 1.90 and 1.91 Å; nearest metal Zn at 2.70 Å", "from_the_defect_Å": 2.88, "in_the_perfect_film": "O at 1.87, 1.89 and 1.93 Å; nearest metal Zn at 2.59 Å", "moved_from_there_Å": 0.16, "in_the_perfect_film_in_r²SCAN": {"C_Q_MHz": 51.3, "η": 0.23}, "C_Q_MHz": {"r²SCAN": 53.9, "LAK": 54.8, "HSE06": 54.7}, "η": {"r²SCAN": 0.09, "LAK": 0.09, "HSE06": 0.11}}], "other_atoms_within_4_Å": {"columns": "the atom (and its neighbours), its distance from the defect in Å, C_Q in MHz in the perfect film in r²SCAN, the same here in r²SCAN, LAK and HSE06, and η here in r²SCAN", "rows": ["O 129 (InZn2) 1.69 5.14 3.22 3.14 3.26 0.75", "Zn 69 (4 O) 2.47 31.1 -25.7 -25.9 -27.0 0.77", "Zn 48 (4 O) 2.53 -30.6 -23.4 -23.6 -24.9 0.47", "In 20 (5 O) 2.56 361 -238 -235 -250 0.92", "Zn 54 (4 O) 2.86 -16.1 26.8 27.3 27.2 0.46", "O 158 (InZn3) 3.10 2.39 3.12 2.90 3.31 0.36", "O 108 (In2Zn2) 3.21 1.57 2.55 2.34 2.69 0.33", "O 92 (In3Zn) 3.29 2.94 2.11 1.96 2.23 0.75", "O 116 (InZn3) 3.43 3.36 3.21 3.07 3.31 0.58", "In 9 (6 O) 3.44 -182 -181 -180 -190 0.62", "O 147 (Zn4) 3.64 -2.72 2.27 2.18 2.37 0.82", "O 142 (In2Zn2) 3.65 2.53 2.53 -2.25 2.72 0.97", "O 79 (In2Zn2) 3.82 1.70 1.89 1.67 2.08 0.23", "Zn 62 (4 O) 3.87 36.4 26.2 26.7 26.7 0.73", "O 119 (In2Zn2) 3.90 -1.31 -1.50 -1.45 -1.53 0.80", "Zn 61 (4 O) 3.96 -27.0 -26.2 -26.3 -27.7 0.55"]}, "run_times": ["r²SCAN ground state, with core levels and field gradients, in VASP, 2 runs (162 to 163 atoms): 623 to 1,143 s each on 16 vCPUs (AMD EPYC).", "LAK ground state, with core levels and field gradients, in VASP (163 atoms): 686 s on 16 vCPUs (Intel Xeon).", "HSE06 ground state, with core levels and field gradients, in VASP (163 atoms): 3,369 s on 16 vCPUs (AMD EPYC)."]}